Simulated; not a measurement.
{"formula": "Rb", "space_group": "Im-3m", "property": "the elastic constants, and the bulk, shear and Young's moduli", "method": {"name": "small strains, starting from the crystal as relaxed in revPBE", "program": "our DFT code", "run_in": "revPBE", "as_run": ["Our DFT code strained the relaxed crystal, in revPBE."], "by_quantity": ["elastic constant C₁₁, elastic constant C₁₂, elastic constant C₁₃, elastic constant C₃₃, elastic constant C₄₄, elastic constant C₆₆: revPBE; from a calculation that gave no moduli"], "in_general": "The cell is strained slightly along each independent direction, its atoms are relaxed, and the elastic constants are read from the stresses, in the ground state's own method and magnetic order. The moduli are Hill's means for a dense polycrystal at 0 K. They say how a perfect crystal gives at first, and nothing of when it yields or breaks. Our DFT code, VASP or ABINIT gives the forces and stresses, and our own scripts fit the constants to them. Outside our DFT code they also relax the atoms, and they correct VASP's stress for its cutoff."}, "notes": ["Our DFT code strained the relaxed crystal, in revPBE."], "caution": "Some of these results are doubtful; see the notes after them.", "structure": {"cell": {"a": 5.831}, "sites": [["Rb", "2a", 0, 0, 0]], "relaxed_in": "revPBE", "starting_structure": "a measured one from the Crystallography Open Database"}, "values": {"bulk_modulus_in_GPa": null, "shear_modulus_in_GPa": null, "Young's_modulus_in_GPa": null}, "notes_on_the_results": {"notes": ["Elastic constants in GPa (atoms relaxed under strains of about 2%): C₁₁ = 2.7, C₁₂ = 2.3, C₄₄ = 1.8.", "Hill's mean would give a bulk modulus of 2.4 GPa and a shear modulus of 0.8 GPa. Those may be far off, and don't count as results, since a strain in the proportions ε₁ = ε₂ = −0.5, ε₃ = 1 costs too little to tell whether the crystal is mechanically stable."]}, "run_times": {"this_calculation": ["Our DFT code, revPBE relaxation in a fixed cell for the elastic constants, 2 runs (1 atom, 16×16×16 k-mesh, 1 step): 5 s each on 4 vCPUs (AMD EPYC)."]}}